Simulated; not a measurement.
{"formula": "K2Ni(H2P2O7)2·2H2O", "space_group": "P-1", "property": "electric field gradients and quadrupole couplings", "method": {"name": "r²SCAN+U (U = 2.4 eV on Ni)", "program": "our DFT code", "known_error": "In our tests on 74 crystals, none a known magnet or with a U, 83 quadrupole couplings lay typically 10% from the measured ones, but small ones can be far off, and in four salts with nearly degenerate d orbitals Fe's Mössbauer splittings were mostly 1.6 to 3 times too large."}, "notes": ["The gradients are for atoms at rest. Vzz is the tensor's principal value of largest size. A coupling is the size of eQVzz/h, for the isotope's tabulated quadrupole moment Q (Stone, IAEA, INDC(NDS)-0833, 2021). A site's number counts its element's sites in the structure's order.", "The gradient at Ni is less sure than the known error says. In our repeats of gradients over 0.3 × 10²¹ V/m² that passed our other checks, our DFT code's and VASP's sizes differed by over a quarter at 17 of 48 sites of Ni and 12 of 44 of Ir, against 4% of all others.", "The gradients are those of the magnetic state, whose order, uneven filling of the orbitals or slight distortion can give a site a gradient or an asymmetry that the structure's symmetry forbids. Where it makes a site's atoms differ, the largest is given. An NQR line leaves out the hyperfine field of that order, which would split it.", "Our tests had no ²H. Where water or a CH₃, NH₃ or NH₄ group turns, a measured coupling is an average, and can be far smaller.", "The remaining notes are on the crystal's structure and ground state.", "In our tests on oxides of divalent Mn or Ni, the gap in r²SCAN with a U was mostly too narrow, by up to 1.8 eV.", "r²SCAN+U can choose the wrong magnetic order, or give one to a crystal that really has none."], "caution": "Some of these results are doubtful; see the notes after them.", "values": {"sites": {"K": {"Vzz_1e21_V_per_m2": -1.9, "asymmetry": 0.39, "Vzz_axis": "at 30° to its shortest bond (to O)", "isotope": "39K", "quadrupole_coupling_size_MHz": 2.78, "highest_NQR_line_MHz": 1.42}, "Ni": {"Vzz_1e21_V_per_m2": -0.94, "asymmetry": 0.71, "isotope": "61Ni", "quadrupole_coupling_size_MHz": 3.7, "highest_NQR_line_MHz": 2.0}, "H1": {"Vzz_1e21_V_per_m2": 3.36, "asymmetry": 0.12, "isotope": "2H", "quadrupole_coupling_size_MHz": 0.232, "highest_NQR_line_MHz": 0.181}, "H2": {"Vzz_1e21_V_per_m2": 3.31, "asymmetry": 0.13, "isotope": "2H", "quadrupole_coupling_size_MHz": 0.228, "highest_NQR_line_MHz": 0.179}, "H3": {"Vzz_1e21_V_per_m2": 1.96, "asymmetry": 0.17, "isotope": "2H", "quadrupole_coupling_size_MHz": 0.136, "highest_NQR_line_MHz": 0.107}, "H4": {"Vzz_1e21_V_per_m2": 2.08, "asymmetry": 0.16, "isotope": "2H", "quadrupole_coupling_size_MHz": 0.144, "highest_NQR_line_MHz": 0.114}, "P1": {"Vzz_1e21_V_per_m2": -5.42, "asymmetry": 0.99}, "P2": {"Vzz_1e21_V_per_m2": 5.54, "asymmetry": 0.72}, "O1": {"Vzz_1e21_V_per_m2": -13.0, "asymmetry": 0.73, "isotope": "17O", "quadrupole_coupling_size_MHz": 8.02, "highest_NQR_line_MHz": 2.22}, "O2": {"Vzz_1e21_V_per_m2": 12.7, "asymmetry": 0.53, "isotope": "17O", "quadrupole_coupling_size_MHz": 7.85, "highest_NQR_line_MHz": 2.24}, "O3": {"Vzz_1e21_V_per_m2": 8.54, "asymmetry": 0.34, "isotope": "17O", "quadrupole_coupling_size_MHz": 5.29, "highest_NQR_line_MHz": 1.55}, "O4": {"Vzz_1e21_V_per_m2": 8.62, "asymmetry": 0.51, "isotope": "17O", "quadrupole_coupling_size_MHz": 5.33, "highest_NQR_line_MHz": 1.53}, "O5": {"Vzz_1e21_V_per_m2": 8.18, "asymmetry": 0.32, "isotope": "17O", "quadrupole_coupling_size_MHz": 5.06, "highest_NQR_line_MHz": 1.49}, "O6": {"Vzz_1e21_V_per_m2": 8.24, "asymmetry": 0.18, "isotope": "17O", "quadrupole_coupling_size_MHz": 5.1, "highest_NQR_line_MHz": 1.52}, "O7": {"Vzz_1e21_V_per_m2": 10.7, "asymmetry": 0.81, "isotope": "17O", "quadrupole_coupling_size_MHz": 6.62, "highest_NQR_line_MHz": 1.81}, "O8": {"Vzz_1e21_V_per_m2": 11.2, "asymmetry": 0.86, "isotope": "17O", "quadrupole_coupling_size_MHz": 6.95, "highest_NQR_line_MHz": 1.88}}}, "structure": {"cell": {"a": 6.833, "b": 7.327, "c": 7.521, "alpha": 80.52, "beta": 72.33, "gamma": 83.08}, "sites": [["K", "2i", 0.3889, 0.7633, 0.201], ["Ni", "1a", 0, 0, 0], ["H", "2i", 0.114, 0.3113, 0.7875], ["H", "2i", 0.1276, 0.1712, 0.6461], ["H", "2i", 0.2509, 0.4536, 0.0328], ["H", "2i", 0.4449, 0.2249, 0.4276], ["P", "2i", 0.1761, 0.2231, 0.2553], ["P", "2i", 0.252, 0.6884, 0.7402], ["O", "2i", 0.0485, 0.2062, 0.7699], ["O", "2i", 0.0655, 0.7339, 0.6463], ["O", "2i", 0.2046, 0.1052, 0.1023], ["O", "2i", 0.244, 0.8278, 0.8682], ["O", "2i", 0.243, 0.4887, 0.8326], ["O", "2i", 0.2631, 0.1411, 0.4143], ["O", "2i", 0.266, 0.4158, 0.1661], ["O", "2i", 0.4374, 0.71, 0.5581]], "relaxed_in": "r²SCAN+U (U = 2.4 eV on Ni)", "starting_structure": "a measured one from the Crystallography Open Database"}, "ground_state": {"method": "r²SCAN+U", "program": "our DFT code", "energy_above_hull_meV_per_atom": 0, "magnetic_order": "ferromagnetic", "kind_of_order_is_decided_in_this_method": false}, "notes_on_the_results": {"notes": ["Where the asymmetry is near 1, Vzz's sign and axis say little.", "The remaining notes are on the crystal's structure and ground state.", "The magnetic order is undecided, since the lowest states are too close to rank with confidence."]}, "run_times": {"this_property": ["Our DFT code, r²SCAN+U single point with electric field gradients (31 atoms, 144 k-points, spin-polarised): 76 s on 16 vCPUs (AMD EPYC)."]}}